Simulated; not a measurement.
{"material": "amorphous SiO₂/largely crystalline HfO₂ with an oxide layer of 50% Al and 50% Ra", "family": "dipole layers between amorphous silica and largely crystalline hafnia", "design": {"dopant": "Ra", "codopant": "Al", "share": 50}, "added_cations_1e14_per_cm2": {"Al": 3.63, "Ra": 3.63}, "method": "Learned potentials made this structure. NEP89 quenched the two films, and PET-MAD relaxed them, and then, with every mass set to 25 u, melted the middle of the stack at 5000 K, held it at 3200 K for 4.5 ps, cooled it to 1400 K in 9 ps and then to 100 K, and relaxed it. r²SCAN at 500 eV (PAW, Γ point, dipole correction) then relaxed it for up to 12 steps, towards 0.12 eV/Å. Atoms tagged 0 stayed where the potentials put them, and those tagged 2 moved as one body. The undoped stacks' and crystalline oxides' values were calculated beforehand in the DFT code, with the same PAW files. A threshold shift is the vacuum step of a blank, which is the same stack with a layer of HfO₂, less this stack's.", "check_against_measurements": "This method missed its check: for six elements, differences between mean shifts were 0.32 V off, where 0.25 was allowed and predicting no change gives 0.44. That supports a large change's direction, and not its size. The other quantities are unchecked. Measured with Al alone, in other stacks: +40 mV for each 10¹⁴/cm² (Suarez-Segovia et al., IEEE Electron Device Letters), and +0.12 V for 0.56 nm of its oxide (Zheng et al., IEEE Transactions on Electron Devices, 2022). No measured shift was compared for Ra.", "limits": "There is no silicon channel, gate metal or fixed charge, and the layer was put at the interface by hand. The potentials have no explicit long-range electrostatics. PET-MAD's energies favour large dipoles more than r²SCAN's do, so it probably exaggerates differences between layers. The slab's free faces can set its gap. The melt's height is fixed by an assumed volume for each oxide, which the added thickness mostly repeats.", "note": "This is one small glass. Its step scatters from glass to glass by 0.6 to 1.2 V, depending on the layer, so only the mean of many is a prediction. A state's shares are as the DFT code divides it among the atoms, and another division would give other shares.", "zero_of_the_shifts": "The blank only adds HfO₂ to HfO₂, which should shift nothing, yet its vacuum step lies 0.26 ± 0.05 V from that of the stack with no layer, for an unknown cause. So the zero of these shifts is unsure by about that much, and those from the blank were mostly more negative than the measured ones.", "threshold_shift_of_all_cells_V": {"mean": -0.494, "standard_error": 0.077, "cells": 127, "mean_from_the_stack_with_no_layer": -0.227}, "r2SCAN": {"vacuum_step_hafnia_less_silica_eV": -1.942, "slab_gap_eV": 3.166, "highest_filled_state_shares": {"O": 0.96, "Si": 0.03, "Hf": 0.0, "Al": 0.01, "Ra": 0.0}, "lowest_empty_state_shares": {"O": 0.45, "Si": 0.0, "Hf": 0.37, "Al": 0.0, "Ra": 0.18}, "threshold_shift_V": 0.449, "largest_force_left_eV_per_angstrom": 0.414, "dopants": {"Al": {"effective_coordination_number": 4.13, "oxygen_bond_angstrom": 1.785, "share_of_its_oxygens_on_Si": 0.69, "share_of_its_oxygens_on_Hf": 0.44}, "Ra": {"effective_coordination_number": 5.99, "oxygen_bond_angstrom": 2.799, "share_of_its_oxygens_on_Si": 0.38, "share_of_its_oxygens_on_Hf": 0.79}}, "Si_O_Si_bridges": 39, "oxygens_on_one_Si": 18, "O_O_bonds": 0}, "HSE06_on_that_structure": {"vacuum_step_hafnia_less_silica_eV": -2.079, "slab_gap_eV": 4.252}, "structure_from_the_learned_potentials": {"cell_angstrom": [10.5, 10.5, 29.0], "elements": "O Si Si O O Si Si O O Si O O Si O O O O O Si O O O O O O O O O Si O O Si O O O Si Si O O O Si O O O Si O O Si O O Si Si Si O Si O O O O Si O O Si Si Si O Si Si O O O O Hf Hf O Hf Hf O O O Hf Hf O O O O O O O O O O Hf O O O Hf Hf Hf O O O O O O Hf O Hf O O O O O O O O O Hf Hf Hf O O O Hf O O O Hf O O Hf Hf Hf O O Hf O O Hf O O Hf O Hf O Al O O Ra Ra Ra Al Al Ra O O O O Al O O O", "tags": "100010111110100100110000101010101110111100001000010111000110101000100110121112112212122212122221121221112221121211222221211111121211212222111122111111111111111111", "positions_angstrom": [[0.124, 0.275, 9.699], [2.773, 7.508, 5.997], [5.548, 6.995, 6.801], [3.584, 1.217, 7.742], [4.405, 9.496, 14.731], [3.217, 6.475, 8.508], [10.267, 4.942, 10.537], [1.616, 3.658, 13.829], [4.261, 10.365, 9.912], [3.758, 9.98, 11.415], [7.639, 2.65, 9.061], [2.497, 7.604, 7.597], [4.312, 0.155, 15.873], [8.548, 8.969, 5.839], [0.393, 4.509, 6.576], [6.535, 10.17, 12.318], [6.854, 7.806, 7.313], [10.115, 5.268, 8.939], [3.876, 1.31, 9.308], [4.264, 8.486, 11.729], [9.142, 8.653, 8.41], [6.147, 5.694, 6.04], [2.276, 0.732, 5.61], [8.913, 0.657, 7.376], [1.233, 4.306, 10.837], [10.33, 0.14, 5.232], [2.45, 1.729, 10.146], [8.212, 4.478, 7.283], [1.284, 0.663, 10.73], [4.796, 1.503, 5.46], [9.133, 3.978, 11.197], [2.027, 4.667, 6.53], [3.206, 6.585, 10.077], [9.046, 0.163, 11.998], [4.993, 2.338, 9.748], [0.05, 9.358, 8.83], [6.168, 3.373, 9.316], [2.126, 9.909, 11.275], [4.082, 0.548, 12.564], [2.068, 7.114, 12.165], [6.69, 4.342, 6.74], [7.545, 0.778, 5.116], [4.416, 7.71, 5.845], [2.776, 3.269, 6.12], [7.595, 0.462, 11.4], [5.593, 3.934, 7.883], [2.401, 5.958, 5.562], [9.656, 5.201, 7.391], [9.346, 6.672, 6.78], [7.28, 2.064, 11.616], [8.824, 0.057, 5.844], [1.183, 4.212, 15.266], [0.63, 7.64, 11.476], [0.657, 8.287, 9.941], [1.202, 10.078, 5.937], [2.55, 5.073, 8.018], [4.798, 6.534, 8.162], [10.174, 6.344, 11.323], [6.214, 4.53, 10.403], [6.364, 1.635, 5.873], [7.02, 4.255, 12.96], [6.475, 1.238, 7.455], [8.146, 3.265, 12.269], [3.366, 1.736, 6.227], [7.773, 1.135, 8.439], [0.888, 9.844, 7.528], [3.577, 7.028, 11.566], [8.456, 7.984, 7.105], [6.737, 3.186, 5.628], [4.614, 6.091, 12.373], [7.597, 0.187, 9.761], [1.851, 8.677, 5.344], [7.306, 0.426, 16.583], [4.586, 2.227, 23.458], [7.902, 9.364, 17.808], [1.032, 9.522, 19.51], [0.857, 6.269, 19.781], [2.834, 1.079, 23.882], [0.807, 5.278, 18.146], [9.173, 1.123, 16.471], [2.832, 10.145, 22.355], [6.338, 10.143, 22.353], [9.076, 2.566, 13.462], [4.585, 3.48, 21.876], [6.819, 7.217, 19.525], [6.337, 8.77, 23.823], [9.836, 8.769, 23.834], [8.096, 8.732, 21.872], [9.578, 7.817, 15.341], [2.833, 6.331, 23.884], [6.442, 10.039, 20.193], [4.585, 0.756, 22.067], [9.833, 4.89, 22.359], [8.085, 6.008, 22.064], [6.336, 1.078, 23.881], [4.673, 4.74, 18.324], [8.061, 8.79, 19.765], [4.585, 7.478, 23.455], [5.9, 3.287, 18.962], [1.077, 8.732, 21.872], [8.088, 3.482, 21.875], [2.804, 10.161, 20.152], [7.75, 4.122, 18.33], [9.715, 10.09, 20.203], [1.084, 0.759, 22.066], [2.832, 4.891, 22.362], [4.584, 6.005, 22.068], [4.742, 6.315, 19.706], [4.592, 1.778, 19.238], [6.337, 3.52, 23.829], [6.911, 1.821, 17.986], [8.087, 0.759, 22.063], [1.514, 8.028, 15.442], [7.203, 9.45, 15.249], [1.084, 3.481, 21.879], [2.831, 8.771, 23.823], [6.335, 6.33, 23.882], [8.087, 2.226, 23.457], [6.335, 4.892, 22.358], [8.238, 5.761, 19.333], [4.586, 8.73, 21.872], [4.339, 8.075, 18.988], [1.197, 7.861, 18.468], [7.833, 7.855, 16.257], [6.6, 6.463, 15.794], [9.864, 4.849, 20.253], [6.325, 4.88, 20.274], [8.087, 7.478, 23.454], [8.933, 6.547, 17.538], [9.831, 3.518, 23.833], [2.27, 3.18, 12.029], [0.73, 0.937, 16.224], [1.082, 7.479, 23.456], [2.819, 5.617, 20.203], [9.832, 6.326, 23.884], [9.835, 10.14, 22.357], [9.835, 1.075, 23.884], [1.083, 6.006, 22.068], [4.672, 10.115, 19.271], [0.872, 0.458, 18.17], [5.563, 1.094, 15.179], [0.491, 6.642, 16.552], [2.835, 3.52, 23.834], [1.084, 2.225, 23.461], [0.212, 0.063, 14.443], [0.277, 8.712, 14.354], [2.826, 0.722, 16.126], [10.304, 5.094, 15.337], [2.432, 3.154, 18.741], [9.198, 2.165, 19.412], [4.121, 6.897, 15.05], [5.432, 0.028, 13.601], [9.97, 1.06, 13.103], [7.887, 4.183, 15.576], [5.052, 10.217, 17.278], [0.058, 8.52, 12.674], [0.852, 1.546, 12.042], [9.574, 7.393, 19.978], [5.503, 4.573, 11.985], [2.171, 5.318, 15.931], [4.121, 3.542, 12.205], [0.97, 2.89, 16.262]]}, "structure_after_r2SCAN": {"cell_angstrom": [10.5, 10.5, 29.0], "elements": "O Si Si O O Si Si O O Si O O Si O O O O O Si O O O O O O O O O Si O O Si O O O Si Si O O O Si O O O Si O O Si O O Si Si Si O Si O O O O Si O O Si Si Si O Si Si O O O O Hf Hf O Hf Hf O O O Hf Hf O O O O O O O O O O Hf O O O Hf Hf Hf O O O O O O Hf O Hf O O O O O O O O O Hf Hf Hf O O O Hf O O O Hf O O Hf Hf Hf O O Hf O O Hf O O Hf O Hf O Al O O Ra Ra Ra Al Al Ra O O O O Al O O O", "tags": "100010111110100100110000101010101110111100001000010111000110101000100110121112112212122212122221121221112221121211222221211111121211212222111122111111111111111111", "positions_angstrom": [[0.09, 0.269, 9.704], [2.773, 7.508, 5.997], [5.548, 6.995, 6.801], [3.584, 1.217, 7.742], [4.143, 9.867, 14.866], [3.217, 6.475, 8.508], [10.222, 5.02, 10.537], [1.439, 3.858, 13.673], [4.239, 10.386, 9.929], [3.753, 10.053, 11.454], [7.644, 2.66, 9.043], [2.497, 7.604, 7.597], [3.985, 0.706, 15.76], [8.548, 8.969, 5.839], [0.393, 4.509, 6.576], [6.375, 10.278, 12.261], [6.854, 7.806, 7.313], [10.115, 5.268, 8.939], [3.864, 1.323, 9.308], [4.21, 8.543, 11.792], [9.142, 8.653, 8.41], [6.147, 5.694, 6.04], [2.276, 0.732, 5.61], [8.913, 0.657, 7.376], [1.186, 4.372, 10.8], [10.33, 0.14, 5.232], [2.416, 1.758, 10.107], [8.212, 4.478, 7.283], [1.258, 0.693, 10.714], [4.796, 1.503, 5.46], [9.044, 4.09, 11.147], [2.027, 4.667, 6.53], [3.185, 6.636, 10.073], [8.919, 0.264, 12.019], [4.994, 2.337, 9.741], [0.05, 9.358, 8.83], [6.167, 3.375, 9.311], [2.114, 9.968, 11.284], [4.021, 0.636, 12.591], [2.031, 7.175, 12.173], [6.69, 4.342, 6.74], [7.545, 0.778, 5.116], [4.416, 7.71, 5.845], [2.776, 3.269, 6.12], [7.476, 0.54, 11.389], [5.593, 3.934, 7.883], [2.401, 5.958, 5.562], [9.656, 5.201, 7.391], [9.346, 6.672, 6.78], [7.207, 2.162, 11.571], [8.824, 0.057, 5.844], [0.841, 4.535, 14.982], [0.616, 7.714, 11.453], [0.706, 8.291, 9.9], [1.202, 10.078, 5.937], [2.55, 5.073, 8.018], [4.798, 6.534, 8.162], [10.147, 6.423, 11.324], [6.178, 4.575, 10.35], [6.364, 1.635, 5.873], [6.906, 4.369, 12.881], [6.475, 1.238, 7.455], [8.042, 3.393, 12.219], [3.366, 1.736, 6.227], [7.773, 1.135, 8.439], [0.888, 9.844, 7.528], [3.54, 7.088, 11.558], [8.456, 7.984, 7.105], [6.737, 3.186, 5.628], [4.556, 6.145, 12.364], [7.554, 0.211, 9.76], [1.851, 8.677, 5.344], [6.892, 1.079, 16.444], [4.354, 3.007, 23.34], [7.459, 9.961, 17.636], [0.827, 10.324, 19.513], [0.682, 7.027, 19.647], [2.603, 1.859, 23.764], [0.548, 6.056, 17.993], [8.835, 1.577, 16.412], [2.6, 10.925, 22.237], [6.106, 10.923, 22.235], [8.984, 2.757, 13.415], [4.353, 4.26, 21.758], [6.585, 7.932, 19.44], [6.106, 9.55, 23.705], [9.604, 9.549, 23.716], [7.864, 9.512, 21.754], [9.158, 8.232, 15.039], [2.601, 7.111, 23.765], [6.237, 10.834, 20.073], [4.354, 1.536, 21.949], [9.601, 5.67, 22.241], [7.853, 6.788, 21.945], [6.104, 1.858, 23.763], [4.516, 5.516, 18.089], [7.806, 9.53, 19.611], [4.353, 8.258, 23.337], [5.695, 4.028, 18.721], [0.845, 9.512, 21.754], [7.856, 4.262, 21.756], [2.6, 10.987, 20.089], [7.651, 4.705, 18.351], [9.44, 10.838, 20.104], [0.852, 1.539, 21.948], [2.6, 5.671, 22.243], [4.352, 6.785, 21.95], [4.521, 7.031, 19.55], [4.459, 2.53, 19.144], [6.105, 4.3, 23.711], [6.394, 2.809, 17.292], [7.855, 1.539, 21.945], [1.126, 8.337, 15.374], [6.849, 10.122, 14.982], [0.852, 4.261, 21.761], [2.599, 9.551, 23.705], [6.103, 7.11, 23.764], [7.855, 3.006, 23.339], [6.103, 5.672, 22.24], [7.999, 6.462, 19.213], [4.354, 9.51, 21.754], [4.142, 8.824, 18.944], [1.174, 8.676, 18.64], [7.473, 8.471, 16.039], [6.23, 7.116, 15.635], [9.639, 5.639, 20.156], [6.081, 5.611, 20.133], [7.855, 8.258, 23.336], [8.588, 7.108, 17.295], [9.599, 4.298, 23.715], [2.208, 3.229, 11.958], [0.347, 1.401, 16.144], [0.85, 8.259, 23.338], [2.609, 6.306, 20.062], [9.6, 7.106, 23.766], [9.603, 10.92, 22.239], [9.603, 1.855, 23.766], [0.851, 6.786, 21.95], [4.438, 10.868, 19.209], [0.632, 1.203, 18.109], [5.223, 1.581, 15.003], [0.003, 6.94, 16.226], [2.603, 4.3, 23.716], [0.852, 3.005, 23.343], [-0.019, 0.353, 14.41], [-0.01, 9.06, 14.21], [2.501, 1.296, 15.977], [9.991, 5.47, 14.919], [2.281, 3.944, 18.1], [9.183, 2.966, 19.439], [3.684, 7.305, 14.886], [5.407, 0.188, 13.697], [9.839, 1.274, 13.01], [7.47, 4.719, 15.456], [4.758, 10.976, 17.227], [0.038, 8.701, 12.555], [0.771, 1.617, 11.975], [9.299, 8.129, 19.701], [5.421, 4.659, 11.909], [1.812, 5.564, 15.77], [4.047, 3.614, 12.098], [0.491, 3.337, 16.063]]}, "run_times": ["melt and quench of 2 cells with the learned potential PET-MAD, 64 runs (162 atoms): 1,942 to 4,843 s each on 4 vCPUs (AMD EPYC, Intel Xeon).", "r²SCAN relaxation, 128 runs (162 atoms): 213 to 3,487 s each on 16 vCPUs (AMD EPYC, Intel Xeon).", "HSE06 single point, 4 runs (162 atoms): 489 to 642 s each on 16 vCPUs (AMD EPYC)."]}